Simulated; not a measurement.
{"formula": "C16H8F4N2", "space_group": "C2/c", "property": "electric field gradients and quadrupole couplings", "method": {"name": "r²SCAN+rVV10", "program": "dft", "known_error": "In our tests on 74 crystals, 83 quadrupole couplings of various elements lay typically 10% from the measured ones, and within 25% four times in five, though small ones can be far off."}, "notes": ["The gradients are for atoms at rest. Vzz is the tensor's principal value of largest size. A coupling is the size of eQVzz/h, for the isotope's tabulated quadrupole moment Q (Stone, IAEA, INDC(NDS)-0833, 2021). A site's number counts its element's sites in the structure's order.", "Our tests had no ²H, and no ¹⁴N in a molecule. Where water or a CH₃, NH₃ or NH₄ group turns, a measured coupling is an average, and can be far smaller.", "The remaining notes are on the crystal's structure and ground state.", "In a crystal of molecules, the gap in r²SCAN+rVV10 was typically 35 to 45% narrower than by G₀W₀ in our tests."], "values": {"sites": {"C1": {"Vzz_1e21_V_per_m2": 4.18, "asymmetry": 0.61}, "C2": {"Vzz_1e21_V_per_m2": 4.11, "asymmetry": 0.63}, "C3": {"Vzz_1e21_V_per_m2": 1.36, "asymmetry": 0.09}, "C4": {"Vzz_1e21_V_per_m2": 2.69, "asymmetry": 0.76}, "C5": {"Vzz_1e21_V_per_m2": 2.79, "asymmetry": 0.21}, "C6": {"Vzz_1e21_V_per_m2": 2.84, "asymmetry": 0.19}, "C7": {"Vzz_1e21_V_per_m2": 3.25, "asymmetry": 0.57}, "C8": {"Vzz_1e21_V_per_m2": 3.27, "asymmetry": 0.58}, "H1": {"Vzz_1e21_V_per_m2": 2.88, "asymmetry": 0.06, "isotope": "2H", "quadrupole_coupling_size_MHz": 0.199, "highest_NQR_line_MHz": 0.152}, "H2": {"Vzz_1e21_V_per_m2": 2.85, "asymmetry": 0.06, "isotope": "2H", "quadrupole_coupling_size_MHz": 0.197, "highest_NQR_line_MHz": 0.151}, "H3": {"Vzz_1e21_V_per_m2": 2.74, "asymmetry": 0.07, "isotope": "2H", "quadrupole_coupling_size_MHz": 0.189, "highest_NQR_line_MHz": 0.145}, "H4": {"Vzz_1e21_V_per_m2": 2.73, "asymmetry": 0.07, "isotope": "2H", "quadrupole_coupling_size_MHz": 0.188, "highest_NQR_line_MHz": 0.144}, "N": {"Vzz_1e21_V_per_m2": -10.0, "asymmetry": 0.36, "Vzz_axis": "at 59° to its shortest bond (to C)", "isotope": "14N", "quadrupole_coupling_size_MHz": 4.94, "highest_NQR_line_MHz": 4.15}, "F1": {"Vzz_1e21_V_per_m2": 28.5, "asymmetry": 0.13}, "F2": {"Vzz_1e21_V_per_m2": 28.5, "asymmetry": 0.13}}}, "structure": {"cell": {"a": 16.262, "b": 5.816, "c": 12.192, "beta": 98.57}, "sites": [["C", "8f", 0.001, 0.1832, 0.0703], ["C", "8f", 0.0523, 0.1812, 0.5293], ["C", "8f", 0.055, 0.0017, 0.1035], ["C", "8f", 0.1094, 0.001, 0.7115], ["C", "8f", 0.113, 0.1945, 0.7799], ["C", "8f", 0.1578, 0.1889, 0.2498], ["C", "8f", 0.163, 0.1888, 0.8825], ["C", "8f", 0.2054, 0.1783, 0.3542], ["H", "8f", 0.0765, 0.3462, 0.7545], ["H", "8f", 0.1589, 0.3416, 0.1992], ["H", "8f", 0.1674, 0.337, 0.9372], ["H", "8f", 0.2424, 0.3248, 0.3874], ["N", "8f", 0.2084, 0.0058, 0.9204], ["F", "8f", 0.0038, 0.3627, 0.3622], ["F", "8f", 0.1049, 0.3577, 0.5508]], "relaxed_in": "r²SCAN+rVV10", "starting_structure": "a measured one from the Crystallography Open Database"}, "ground_state": {"method": "r²SCAN+rVV10", "program": "dft", "energy_above_hull_meV_per_atom": 355, "magnetic_order": "none"}, "notes_on_the_results": {"notes": ["By Löwdin's projections, N's p orbital along the axis of Vzz holds 1.62 electrons, and the two across it 1.13 each on average. These counts move charge from anions to cations, so they compare only between sites with like neighbours, and to about 0.03 electron. In our tests such counts followed large changes of a gradient, but not always those of about 10%.", "The remaining notes are on the crystal's structure and ground state.", "Its volume ends 8% smaller than in the measured structure from which it began. The calculation leaves out thermal and zero-point expansion."]}, "run_times": {"this_property": ["r²SCAN+rVV10 single point with electric field gradients (60 atoms, 80 k-points): 21 s on 16 vCPUs (Intel Xeon).", "r²SCAN+rVV10 single point (60 atoms, 80 k-points): 56 s on 16 vCPUs (Intel Xeon).", "Together these used 21 vCPU-minutes."]}}